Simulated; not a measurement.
{"formula": "La2YNi", "space_group": "Cmcm", "property": "magnetic ground state among collinear orders", "method": {"name": "r²SCAN", "program": "dft", "known_error": "On metals with no moment on V to Ni or in an f shell in our tests, it told rightly whether a magnet has a net moment or is an antiferromagnet in 4 of 7, gave moments to 7 of 18 that have no magnetic order, and made weak magnets' moments several times too large. Its competing phases and elements may have used any of our builds. Put on one zero, their energies agreed within 0.13 meV per atom in nine of ten, but about one magnetic run in fifty ended in another state."}, "notes": ["The moments are spins alone, and a site's is that within a sphere whose radius is about 0.4 of its atom's shortest bond.", "The polarisation is averaged over about 0.1 eV."], "caution": "Some of these results are doubtful; see the notes after them.", "structure": {"cell": {"a": 5.044, "b": 11.978, "c": 7.613}, "sites": [["La", "8f", 0, 0.1512, 0.0312], ["Y", "4c", 0, 0.4679, 0.25], ["Ni", "4c", 0, 0.6987, 0.25]], "relaxed_in": "r²SCAN", "starting_structure": "a calculated one from the Alexandria database"}, "values": {"magnetic_order": "ferromagnetic", "kind_of_order_is_decided_in_this_method": true, "net_moment_μB_per_formula_unit": 0.44, "magnetisation_T": 0.045, "site_moments_μB": {"Y": 0.08}, "spin_polarisation_at_fermi_level_percent": 0, "list_of_orders": [{"order": "parallel spins", "energy_meV_per_magnetic_atom": 0}, {"order": "no moments", "energy_meV_per_magnetic_atom": 5.5}]}, "ground_state": {"method": "r²SCAN", "program": "dft", "energy_above_hull_meV_per_atom": 67}, "notes_on_the_results": {"notes": ["By their coarse meshes of k-points, the list's energies can be several meV off.", "Another structure of this formula, one from Alexandria in space group Pnma, lies 41 meV per atom below the crystal.", "DFT often gives a metal weak moments that the real one lacks, so this one's may not be real.", "This is the lowest state found from eight collinear starts. The list's distances and energies, per Y, are from rougher runs with fewer k-points, on the structure relaxed from parallel spins. With the full k-points, and relaxed only where that promised a gain, the best other state lies 6.4 meV per Y higher. Most of the moment lies outside the spheres of the atoms that count as magnetic, so these energies aren't couplings between those atoms' spins."]}}